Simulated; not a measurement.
{"formula": "V2CrRh", "space_group": "P4/mmm", "property": "magnetic ordering temperature, exchange couplings and magnons", "method": {"name": "r²SCAN linear response, with a classical Monte Carlo", "program": "The DFT code and UppASD 6.0.2"}, "notes": ["The spins are turned slightly, with all the electrons free to relax, and the energy is mapped on E = −Σ J e·e over pairs of unit vectors, so a positive J favours parallel spins.", "In a ferrimagnet the Curie–Weiss temperature describes only the susceptibility far above the transition, and says little about the transition itself.", "The Curie–Weiss temperature is much rougher than an ordering temperature, and can have the wrong sign where couplings compete.", "A coupling's neighbours are the number of such pairs that an atom of its first site has, on average.", "The remaining notes are on the crystal's structure and ground state.", "r²SCAN puts the magnetic metals Cr, Fe and Co too low in energy beside many of their compounds, so one that has been made can seem unstable, most of all where that element is among its competing phases.", "r²SCAN can give a metal moments that are too large, or that the real one lacks, and can choose the wrong order."], "caution": "Some of these results are doubtful; see the notes after them.", "structure": {"cell": {"a": 2.954, "c": 6.023}, "sites": [["V", "2g", 0, 0, 0.2362], ["Cr", "1c", 0.5, 0.5, 0], ["Rh", "1d", 0.5, 0.5, 0.5]], "relaxed_in": "r²SCAN", "starting_structure": "a calculated one from the Alexandria database"}, "values": {"curie_temperature_K": 1170, "mean_field_temperature_K": 1760, "curie_weiss_temperature_K": -2730, "model_keeps_the_order": true, "magnon_bandwidth_meV": 842, "spin_wave_stiffness_meV_Å2": 3070, "exchange_stiffness_pJ_per_m": 24, "mean_spins_with_what_they_induce_μB": {"V": 1.25, "Cr": 1.45}, "chief_couplings": [{"pair": "V–Cr", "distance_Å": 2.53, "neighbours": 4, "spins": "opposed", "J_meV": -92.9}, {"pair": "V–Cr", "distance_Å": 4.88, "neighbours": 8, "spins": "opposed", "J_meV": -4.2}, {"pair": "V–V", "distance_Å": 2.84, "neighbours": 1, "spins": "parallel", "J_meV": -39.3}, {"pair": "V–V", "distance_Å": 2.95, "neighbours": 4, "spins": "parallel", "J_meV": -10.1}, {"pair": "V–V", "distance_Å": 3.18, "neighbours": 1, "spins": "parallel", "J_meV": 22.4}, {"pair": "V–V", "distance_Å": 4.1, "neighbours": 4, "spins": "parallel", "J_meV": -0.21}, {"pair": "V–V", "distance_Å": 5.25, "neighbours": 4, "spins": "parallel", "J_meV": 5.6}, {"pair": "Cr–Cr", "distance_Å": 2.95, "neighbours": 4, "spins": "parallel", "J_meV": -22.9}, {"pair": "Cr–Cr", "distance_Å": 4.18, "neighbours": 4, "spins": "parallel", "J_meV": -17.1}]}, "ground_state": {"method": "r²SCAN", "program": "dft", "energy_above_hull_meV_per_atom": 51, "magnetic_order": "ferrimagnetic"}, "notes_on_the_results": {"notes": ["In this calculation it is a metal. The moment on Rh (0.12 μB) counts as induced, and not as a spin. Induced moments are by Hirshfeld's partitioning.", "All of one atom's couplings add up to: V +341, Cr +631 meV. In such a sum each counts as positive where it favours this order. The model fades them out between 12 and 24 Å, and each sum is of the faded ones, though the chief couplings are given whole. In the model, parallel spins lie 556 meV per spin above this order, with the structure held.", "In the model this order is stable against every small turn, so no spiral, canting or other order lies lower.", "The magnons are from linear spin-wave theory without anisotropy. The higher magnons would be broadened by the electrons' spin flips.", "The response is on a k-mesh of 1,600 points, with a smearing of 0.1 eV.", "A metal's distant couplings converge slowly. In our test on 142 metals of up to 16 atoms, by the force theorem, a k-mesh 1.5 times as fine, with the couplings faded out by 36 Å, changed the mean-field temperature by a median 1%. It changed those stiffnesses and magnon speeds that we would give as values by a median 3%, and one in ten by over 14%, and it reversed the order's stability against small turns in 9 of the metals.", "The remaining notes are on the crystal's structure and ground state.", "Against the structure on which the magnetic orders were first compared, the lowest one's relaxation strains the crystal by up to 1.2% and shifts atoms by up to 0.05 Å."]}, "run_times": {"this_property": ["r²SCAN single point (4 atoms, 294 k-points, spin-polarised, light settings): 6 s on 4 vCPUs (AMD EPYC).", "r²SCAN single point with exchange couplings (4 atoms, 1,600 k-points, spin-polarised): 11 min on 4 vCPUs (Intel Xeon).", "UppASD, classical Heisenberg Monte Carlo temperature scan with the model's ground state and spin waves (3 spins and 4,955 couplings per cell, supercells of some thousands of spins): 10 min on 4 vCPUs (AMD EPYC).", "Together these used 87 vCPU-minutes."]}}